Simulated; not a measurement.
{"formula": "C6H7BrClN", "space_group": "P-1", "property": "Bader charges", "method": {"name": "r²SCAN+rVV10, with Bader's analysis of the density", "program": "our DFT code", "known_error": "In our tests on over 100 crystals, our DFT code's and VASP's mean charges of an element differed by 0.01 e in the median, and by about 0.3 e at most, in perchlorates, where our DFT code's match a calculation with all the electrons."}, "notes": ["Sites are numbered by element in the order of the structure's list, and are given only where an element's atoms differ by 0.05 e or more.", "A Bader charge is not an oxidation state: in a salt it's usually smaller, and in an alloy it also counts how the atoms share the space.", "Our own script averages the atoms' charges, and gives any maximum of the density on a bond between two like atoms of a non-metal or metalloid to those atoms.", "The remaining notes are on the crystal's structure and ground state.", "In a crystal of molecules, the gap in r²SCAN+rVV10 was typically 35 to 45% narrower than by G₀W₀ in our tests."], "structure": {"cell": {"a": 4.353, "b": 6.266, "c": 13.672, "alpha": 91.09, "beta": 94.19, "gamma": 102.94}, "sites": [["C", "2i", 0.0115, 0.2701, 0.2999], ["C", "2i", 0.0199, 0.5688, 0.7656], ["C", "2i", 0.0837, 0.4182, 0.1413], ["C", "2i", 0.1477, 0.0982, 0.2756], ["C", "2i", 0.2147, 0.2442, 0.116], ["C", "2i", 0.2512, 0.0849, 0.1824], ["H", "2i", 0.0577, 0.5404, 0.0884], ["H", "2i", 0.0775, 0.296, 0.453], ["H", "2i", 0.1268, 0.4359, 0.7445], ["H", "2i", 0.1705, 0.974, 0.3282], ["H", "2i", 0.2196, 0.5958, 0.5951], ["H", "2i", 0.2576, 0.8701, 0.5897], ["H", "2i", 0.3581, 0.952, 0.162], ["N", "2i", 0.1051, 0.7224, 0.6032], ["Br", "2i", 0.415, 0.2603, 0.5819], ["Cl", "2i", 0.3296, 0.2235, -0.0018]], "relaxed_in": "r²SCAN+rVV10", "starting_structure": "a measured one from the Crystallography Open Database"}, "values": {"mean_charges_e": {"C": 0.06, "H": 0.26, "N": -1.18, "Br": -0.74, "Cl": -0.25}, "charges_of_unlike_sites_e": {"C1": 0.26, "C2": 0.01, "C3": 0.02, "C4": -0.02, "C5": 0.05, "C6": 0.02, "H1": 0.09, "H2": 0.48, "H3": 0.1, "H4": 0.11, "H5": 0.48, "H6": 0.48, "H7": 0.08}, "mean_basin_volumes_Å3": {"C": 10.8, "H": 4.8, "N": 12.7, "Br": 39.5, "Cl": 28.3}}, "ground_state": {"method": "r²SCAN+rVV10", "program": "our DFT code", "energy_above_hull_meV_per_atom": 166, "magnetic_order": "none"}, "notes_on_the_results": {"notes": ["The remaining notes are on the crystal's structure and ground state.", "Its volume ends 8% smaller than in the measured structure from which it began. The calculation leaves out thermal and zero-point expansion."]}, "run_times": {"this_property": ["Our DFT code, r²SCAN+rVV10 single point with Bader charges (32 atoms, 120 k-points): 22 s on 16 vCPUs (Intel Xeon)."]}}